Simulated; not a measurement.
{"formula": "GeSe2", "space_group": "P2_1/c", "property": "spin–orbit splittings at the band edges", "method": {"name": "r²SCAN with spin–orbit coupling", "program": "dft", "known_error": "In our tests on 11 semiconductors with no atom heavier than tellurium, r²SCAN's split-off energies were typically 5% under the measured ones (in Carrier and Wei, arXiv:cond-mat/0403409), while its gaps are usually too narrow, and its spin splittings have had only one test against measurement (Sakano et al., arXiv:1205.3005)."}, "notes": ["The bands, and so the gap, were made self-consistent with spin–orbit coupling, with no atom moved.", "The crystal has an inversion, which with time reversal keeps every level twofold, so no band's spins are split.", "The remaining notes are on the crystal's structure and ground state.", "A real form can lie above another if it is made at high pressure or temperature. DFT can also misrank two forms, as r²SCAN puts rutile above anatase, and hcp Co above bcc.", "The gap in r²SCAN+rVV10 is typically 20 to 30% too narrow, by our tests."], "caution": "The crystal's structure or ground state is in some doubt; see the notes after the results.", "structure": {"cell": {"a": 7.035, "b": 16.937, "c": 11.844, "beta": 90.84}, "sites": [["Ge", "4e", 0.1708, 0.1492, 0.2772], ["Ge", "4e", 0.1592, 0.5005, 0.2994], ["Ge", "4e", 0.342, 0.1537, 0.7216], ["Ge", "4e", 0.326, 0.6903, 0.2269], ["Se", "4e", 0.0824, 0.6605, 0.0948], ["Se", "4e", 0.1585, 0.2449, 0.1334], ["Se", "4e", 0.174, 0.0223, 0.1927], ["Se", "4e", 0.2296, 0.116, 0.9019], ["Se", "4e", 0.2774, 0.0358, 0.6195], ["Se", "4e", 0.326, 0.6775, 0.791], ["Se", "4e", 0.3278, 0.6071, 0.3863], ["Se", "4e", 0.4259, 0.1705, 0.4034]], "relaxed_in": "r²SCAN+rVV10", "starting_structure": "a calculated one from the Materials Project"}, "values": {"r²SCAN_gap_without_the_coupling_eV": 1.87, "r²SCAN_gap_with_the_coupling_eV": 1.83, "valence_top_at": "Γ", "conduction_bottom_at": "Γ", "valence_spin_splitting_meV": 0, "valence_spin_splitting_coefficient_α_eV_Å": 0, "conduction_spin_splitting_meV": 0, "conduction_spin_splitting_coefficient_α_eV_Å": 0}, "measured": ["Measured: band gap 2.5 eV (crystalline)."], "ground_state": {"method": "r²SCAN+rVV10", "program": "dft", "energy_above_hull_meV_per_atom": 9, "magnetic_order": "none"}, "notes_on_the_results": {"notes": ["Without the coupling, neither edge is a threefold level that lies clear of the other bands, so no split-off energy is given.", "The remaining notes are on the crystal's structure and ground state.", "The crystal lies 9 meV per atom above another structure of this formula, one from the Materials Project in space group I-42d, whose strongest bonds, judged by their lengths, form a three-dimensional network."]}, "run_times": {"this_property": ["r²SCAN single point (48 atoms, 8 k-points): 43 s on 4 vCPUs (AMD EPYC 9R45).", "r²SCAN single point (48 atoms, 36 k-points): 36 s on 16 vCPUs (AMD EPYC).", "r²SCAN single point with band energies, 3 runs (48 atoms, 8 k-points): from 37 s (bands at 10 k-points) to 62 s (bands at 27 k-points) on 16 vCPUs (Intel Xeon), summing to 2.5 min.", "r²SCAN+SOC single point with band energies (48 atoms, 8 k-points, with a search for the band edges over many further k-points): 2.8 min on 16 vCPUs (AMD EPYC).", "Together these used 96 vCPU-minutes."]}}